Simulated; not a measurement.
{"formula": "Co2Al2Ge", "space_group": "P-3m1", "property": "band gap", "method": {"name": "HSE06, without phonons or spin–orbit coupling", "program": "dft", "known_error": "In our tests HSE06 closed several narrow gaps, of up to 0.3 eV, and an optical one of 0.75 eV. A zero can also be false where the real crystal has a lower symmetry."}, "notes": ["The remaining notes are on the crystal's structure and ground state.", "r²SCAN puts the magnetic metals Cr, Fe and Co too low in energy beside many of their compounds, so one that has been made can seem unstable, most of all where that element is among its competing phases."], "structure": {"cell": {"a": 3.944, "c": 4.907}, "sites": [["Co", "2d", "1/3", "2/3", 0.1412], ["Al", "2d", "1/3", "2/3", 0.6409], ["Ge", "1a", 0, 0, 0]], "relaxed_in": "r²SCAN", "starting_structure": "a calculated one from the Alexandria database"}, "values": {"band_gap_eV": 0.0}, "ground_state": {"method": "r²SCAN", "program": "dft", "energy_above_hull_meV_per_atom": 122, "band_gap_eV": 0.0, "magnetic_order": "none"}, "run_times": {"this_property": ["HSE06 single point with band energies (5 atoms, 288 k-points, bands at 3 k-points): 39 s on 16 vCPUs (AMD EPYC)."]}}